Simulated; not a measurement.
{"material": "amorphous Hf₀.₉Y₀.₁O₁.₉₅ on monolayer WS₂", "family": "amorphous insulators on monolayer channels", "design": {"channel": "WS2", "host": "Hf", "guest": "Y", "share": 0.1, "nitrogen": 0}, "what": "one cell of amorphous Hf₀.₉Y₀.₁O₁.₉₅", "formula": "Hf32Y4O70", "method": "Quenched from the melt with the learned potential PET-MAD, which also gave the vibrations, and relaxed with its cell in r²SCAN (our DFT code). The gap with vibrations is from one snapshot, so its difference from the gap at rest is noisy. A gap is at Γ. It passes over one filled level for every 20 anions, and up to as many empty ones that are spread over fewer than ten atoms. The optical permittivity is from r²SCAN in VASP.", "check_against_measurements": {"summary": "This method failed its check, against 20 barriers for holes by photoemission on MoS₂ and WS₂ of one or more layers. A change of insulator was 1.31 eV off (root mean square), where 0.5 was allowed and predicting no change gives 1.28. The values were 1.0 eV off, and the worst, one each of TiO₂ and ZnO, 2.5 eV. Three changes of channel on silica were 0.95 eV off, against 0.57. Six conduction edges by internal photoemission were from 0.4 eV too low to 1.4 eV too high. These figures are from before hydrogen was tethered to the anions in the melt. The channel's gap, which the barrier for electrons subtracts, is unchecked, as are the density, the permittivity and the bonds.", "properties": {}}, "caveats": ["By our own rule, a cell is partly crystallised if its cations' strongest Bragg peak is over half a perfect crystal's. Glassy ones have 0.15 to 0.4 of it, and some lie between.", "The hybrid's gaps of these glasses can miss those of real films by about 2 eV either way. Silica's is 9.9 eV against a measured 8.9 (Afanas'ev and Stesmans, 2000)."], "quench_ps": 13.8, "partly_crystallised": false, "density_g_cm3": 8.524, "optical_permittivity_zz": 4.119, "gap_ev": {"r2scan": 4.69, "hse06": 5.793, "dielectric_dependent_pbe0": 6.488, "dielectric_dependent_pbe0_with_vibrations": 6.27}, "cations": {"Hf": {"anions_around": 6.219, "median_bond_angstrom": 2.106}, "Y": {"anions_around": 7.25, "median_bond_angstrom": 2.376}}, "largest_force_left_ev_angstrom": 0.049, "structure_from_learned_potential": {"lattice_angstrom": [[11.21, 0.0, 0.0], [0.0, 11.21, 0.0], [0.0, 0.0, 11.21]], "sites_fractional": [["Hf", 0.5086, 0.2976, 0.2057], ["O", 0.8231, 0.5028, 0.3777], ["O", 0.3, 0.6357, 0.6974], ["Hf", 0.8237, 0.9628, 0.9212], ["O", 0.4391, 0.7359, 0.5535], ["O", 0.8726, 0.0802, 0.2309], ["O", 0.3339, 0.3072, 0.8867], ["Y", 0.2558, 0.6291, 0.4986], ["O", 0.9522, 0.655, 0.0136], ["O", 0.8933, 0.0366, 0.7635], ["O", 0.1976, 0.9716, 0.7767], ["O", 0.424, 0.052, 0.8755], ["O", 0.8584, 0.5938, 0.627], ["O", 0.4781, 0.4506, 0.1046], ["Hf", 0.7049, 0.0474, 0.3038], ["Hf", 0.0604, 0.8053, 0.4309], ["Y", 0.241, 0.4659, 0.78], ["O", 0.6646, 0.6517, 0.7602], ["Hf", 0.5569, 0.9715, 0.7548], ["Hf", 0.1488, 0.2672, 0.5573], ["O", 0.6194, 0.3783, 0.8271], ["Hf", 0.4981, 0.6318, 0.6972], ["Hf", 0.1993, 0.283, 0.0173], ["O", 0.5753, 0.4196, 0.3358], ["O", 0.2675, 0.7933, 0.8949], ["O", 0.0645, 0.613, 0.4467], ["O", 0.6573, 0.1241, 0.6956], ["Hf", 0.0002, 0.4612, 0.3738], ["O", 0.7089, 0.6583, 0.2133], ["O", 0.6061, 0.693, 0.9996], ["O", 0.1385, 0.2148, 0.382], ["O", 0.1017, 0.1859, 0.154], ["Hf", 0.9798, 0.7982, 0.1084], ["Hf", 0.3172, 0.8495, 0.2263], ["O", 0.4879, 0.8012, 0.2895], ["Y", 0.4261, 0.1077, 0.4942], ["O", 0.5432, 0.2343, 0.0319], ["O", 0.6465, 0.9827, 0.9103], ["O", 0.7677, 0.3305, 0.5856], ["Hf", 0.7985, 0.6851, 0.3568], ["Hf", 0.6271, 0.8048, 0.1552], ["O", 0.1472, 0.2563, 0.7448], ["Hf", 0.9257, 0.2318, 0.1281], ["Hf", 0.7648, 0.6688, 0.9161], ["Hf", 0.1891, 0.9409, 0.968], ["Y", 0.284, 0.5138, 0.184], ["O", 0.2531, 0.1288, 0.5849], ["Hf", 0.9093, 0.4464, 0.694], ["O", 0.3724, 0.2596, 0.3693], ["O", 0.0513, 0.4888, 0.794], ["Hf", 0.2641, 0.1446, 0.2556], ["Hf", 0.7849, 0.7514, 0.639], ["Hf", 0.4903, 0.3837, 0.9413], ["O", 0.7161, 0.8585, 0.324], ["Hf", 0.9779, 0.1214, 0.382], ["O", 0.008, 0.9278, 0.9708], ["O", 0.8, 0.8297, 0.0511], ["O", 0.357, 0.5265, 0.3656], ["O", 0.3126, 0.9971, 0.344], ["O", 0.4362, 0.2238, 0.6815], ["O", 0.6753, 0.6908, 0.4935], ["O", 0.5732, 0.0055, 0.4267], ["O", 0.177, 0.1256, 0.9246], ["O", 0.5132, 0.4697, 0.614], ["O", 0.8788, 0.1266, 0.9824], ["O", 0.9523, 0.7469, 0.2758], ["O", 0.5716, 0.264, 0.4916], ["O", 0.4537, 0.1253, 0.2097], ["O", 0.6474, 0.8788, 0.628], ["Hf", 0.9849, 0.481, 0.9783], ["O", 0.7979, 0.1197, 0.4528], ["O", 0.4658, 0.8665, 0.0645], ["O", 0.892, 0.8021, 0.5039], ["O", 0.1543, 0.8358, 0.1198], ["O", 0.0128, 0.3949, 0.5468], ["O", 0.1043, 0.4681, 0.2367], ["O", 0.8846, 0.4013, 0.1014], ["O", 0.054, 0.9666, 0.3624], ["O", 0.8967, 0.2692, 0.756], ["O", 0.9089, 0.294, 0.3232], ["O", 0.1745, 0.8056, 0.5745], ["O", 0.6739, 0.2268, 0.2601], ["O", 0.2951, 0.0177, 0.1016], ["O", 0.9981, 0.1483, 0.5623], ["Hf", 0.4225, 0.716, 0.9641], ["Hf", 0.7273, 0.3374, 0.3968], ["O", 0.8277, 0.8042, 0.8141], ["O", 0.838, 0.5099, 0.8705], ["O", 0.3113, 0.3016, 0.154], ["O", 0.4055, 0.9736, 0.6511], ["Hf", 0.4352, 0.4024, 0.4612], ["O", 0.2239, 0.7571, 0.3421], ["Hf", 0.4939, 0.0509, 0.0478], ["Hf", 0.5952, 0.2995, 0.6727], ["Hf", 0.5638, 0.828, 0.4543], ["Hf", 0.2928, 0.834, 0.7071], ["O", 0.1806, 0.4635, 0.9937], ["O", 0.0233, 0.2954, 0.9656], ["O", 0.4308, 0.5524, 0.8649], ["O", 0.3396, 0.6839, 0.1162], ["Hf", 0.8288, 0.1501, 0.6314], ["O", 0.268, 0.4122, 0.5686], ["O", 0.4708, 0.7973, 0.7928], ["Hf", 0.2972, 0.1328, 0.7625], ["Hf", 0.0069, 0.1608, 0.8428], ["O", 0.6405, 0.9923, 0.1451]]}, "structure_after_r2scan": {"lattice_angstrom": [[11.176, -0.237, 0.234], [-0.237, 11.187, -0.195], [0.234, -0.195, 11.213]], "sites_fractional": [["Hf", 0.5208, 0.3001, 0.1979], ["O", 0.8226, 0.5028, 0.3777], ["O", 0.2945, 0.6319, 0.6997], ["Hf", 0.8221, 0.958, 0.9255], ["O", 0.4347, 0.7327, 0.5542], ["O", 0.8773, 0.0694, 0.2292], ["O", 0.3341, 0.302, 0.8864], ["Y", 0.2497, 0.6199, 0.5008], ["O", 0.0094, 0.6571, 0.0361], ["O", 0.8842, 0.0405, 0.7658], ["O", 0.2027, 0.9701, 0.775], ["O", 0.425, 0.0558, 0.8674], ["O", 0.8524, 0.5899, 0.6382], ["O", 0.4897, 0.4542, 0.1043], ["Hf", 0.7046, 0.0442, 0.2977], ["Hf", 0.0619, 0.8009, 0.4362], ["Y", 0.2401, 0.4589, 0.7857], ["O", 0.6535, 0.6522, 0.7592], ["Hf", 0.556, 0.9753, 0.7507], ["Hf", 0.151, 0.2627, 0.5559], ["O", 0.6193, 0.3883, 0.822], ["Hf", 0.4894, 0.6312, 0.6943], ["Hf", 0.1982, 0.278, 0.0235], ["O", 0.5848, 0.4172, 0.3314], ["O", 0.2613, 0.7999, 0.8958], ["O", 0.0573, 0.6146, 0.4591], ["O", 0.6501, 0.1302, 0.6946], ["Hf", 0.9989, 0.4595, 0.3856], ["O", 0.7033, 0.6532, 0.2045], ["O", 0.5892, 0.6994, 0.9989], ["O", 0.1422, 0.2061, 0.3816], ["O", 0.0959, 0.1888, 0.1581], ["Hf", 0.9851, 0.8059, 0.1151], ["Hf", 0.3141, 0.8406, 0.2293], ["O", 0.4838, 0.7944, 0.292], ["Y", 0.4239, 0.1061, 0.4873], ["O", 0.5482, 0.2376, 0.0219], ["O", 0.6436, 0.9796, 0.9066], ["O", 0.7719, 0.3266, 0.5828], ["Hf", 0.7926, 0.6798, 0.3454], ["Hf", 0.6182, 0.7986, 0.1577], ["O", 0.1468, 0.2618, 0.7429], ["Hf", 0.9209, 0.2345, 0.1352], ["Hf", 0.7473, 0.6713, 0.9089], ["Hf", 0.1876, 0.9533, 0.9658], ["Y", 0.2941, 0.5114, 0.1905], ["O", 0.2499, 0.1249, 0.5842], ["Hf", 0.9129, 0.4491, 0.701], ["O", 0.3753, 0.2588, 0.3671], ["O", 0.052, 0.4898, 0.8025], ["Hf", 0.2687, 0.1473, 0.2495], ["Hf", 0.7812, 0.7478, 0.6358], ["Hf", 0.489, 0.3859, 0.9406], ["O", 0.7153, 0.8553, 0.3208], ["Hf", 0.979, 0.1126, 0.3791], ["O", 0.0063, 0.9291, 0.9738], ["O", 0.8028, 0.8131, 0.0436], ["O", 0.3697, 0.5281, 0.3691], ["O", 0.3111, 0.9975, 0.3303], ["O", 0.434, 0.228, 0.6741], ["O", 0.6721, 0.6869, 0.4903], ["O", 0.5699, 0.0015, 0.4227], ["O", 0.1615, 0.1295, 0.9145], ["O", 0.5173, 0.4696, 0.6115], ["O", 0.8721, 0.1265, 0.9876], ["O", 0.9544, 0.7412, 0.2787], ["O", 0.5741, 0.2633, 0.485], ["O", 0.466, 0.1266, 0.2068], ["O", 0.651, 0.8797, 0.6231], ["Hf", 0.9883, 0.4871, 0.9883], ["O", 0.7969, 0.1081, 0.4526], ["O", 0.448, 0.8727, 0.0719], ["O", 0.8927, 0.8009, 0.5066], ["O", 0.1596, 0.8638, 0.1276], ["O", 0.0199, 0.3966, 0.5543], ["O", 0.1226, 0.4582, 0.2638], ["O", 0.8908, 0.4079, 0.1195], ["O", 0.0534, 0.9595, 0.3638], ["O", 0.8898, 0.2746, 0.759], ["O", 0.9117, 0.2891, 0.3304], ["O", 0.1773, 0.8021, 0.575], ["O", 0.6898, 0.2256, 0.2478], ["O", 0.2975, 0.0604, 0.0773], ["O", 0.9953, 0.149, 0.5609], ["Hf", 0.4083, 0.7231, 0.96], ["Hf", 0.7304, 0.3354, 0.3936], ["O", 0.8246, 0.8043, 0.8093], ["O", 0.8405, 0.5239, 0.8904], ["O", 0.3198, 0.3037, 0.1526], ["O", 0.4103, 0.9712, 0.6421], ["Hf", 0.4387, 0.4035, 0.4586], ["O", 0.2228, 0.7426, 0.3423], ["Hf", 0.4964, 0.0528, 0.0388], ["Hf", 0.5959, 0.3052, 0.6665], ["Hf", 0.5655, 0.826, 0.4571], ["Hf", 0.2935, 0.8319, 0.7049], ["O", 0.1856, 0.4572, 0.0017], ["O", 0.0208, 0.2983, 0.9742], ["O", 0.4234, 0.5527, 0.8642], ["O", 0.3268, 0.6809, 0.1122], ["Hf", 0.8247, 0.149, 0.6306], ["O", 0.272, 0.4109, 0.5662], ["O", 0.4673, 0.7996, 0.7898], ["Hf", 0.295, 0.1361, 0.7598], ["Hf", 0.9964, 0.1708, 0.8438], ["O", 0.6433, 0.9832, 0.1387]]}, "run_times": ["r²SCAN and HSE06 on the channel in our DFT code, 2 runs (3 to 12 atoms): 22 to 28 s each on 16 vCPUs (AMD EPYC, Intel Xeon).", "melt, quench and vibrations of the glass with PET-MAD, 6 runs (106 atoms): 2,317 to 2,906 s each on 4 vCPUs (AMD EPYC).", "r²SCAN relaxation of the glass in our DFT code, 6 runs (106 atoms): 122 to 735 s each on 16 vCPUs (AMD EPYC, Intel Xeon).", "levels of the glass in our DFT code, once with HSE06 and twice with dielectric-dependent PBE0, 6 runs (106 atoms): 489 to 1,132 s each on 16 vCPUs (AMD EPYC, Intel Xeon).", "melt and quench of the film with PET-MAD, 16 runs (124 atoms): 1,619 to 2,189 s each on 4 vCPUs (AMD EPYC).", "relaxation of the sheet on the film with PET-MAD and D3, 16 runs (160 atoms): 513 to 667 s each on 4 vCPUs (AMD EPYC).", "r²SCAN+rVV10 relaxation of the stack in our DFT code, 16 runs (160 atoms): 81 to 304 s each on 16 vCPUs (AMD EPYC, Intel Xeon)."]}